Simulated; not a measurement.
{"formula": "ThNiSn", "space_group": "F-43m", "property": "core-level shift in X-ray photoemission", "of": {"line": "Ni 2p", "reference": "NiAl, in space group 221"}, "method": {"name": "r²SCAN without spin–orbit coupling, with a core electron taken out of one atom in a supercell of 24 atoms, and the valence electrons relaxed (ΔSCF). Our own script subtracts the reference crystal's result", "program": "VASP 6.6.1, with our DFT code and pydefect 0.10.1 for a charged supercell's images", "known_error": "In our tests on 31 lines of mostly covalent crystals with a gap and no oxygen or halogen, it missed the measured shifts by 0.3 eV on average, usually too high, and by about 0.9 in diamond, AlN and ZnS, while in ionic oxides most shifts were about 1 eV too high."}, "notes": ["The hole leaves the supercell charged. The screening part includes a correction of +0.10 eV for its periodic images, with the electrons' permittivity of 25.6 that our DFT code gives in r²SCAN.", "Counted from the valence band's top, as the known error's measurements of such crystals are too, a shift tells as much of that top as of the atom's charge. Counted from the Fermi level, as most spectra are, the line would lie higher by up to that top's real distance from the conduction band. The top is r²SCAN's, whose error differs between kinds of state, so a small shift between two crystals with unlike tops may be the functional's.", "A positive shift is a higher binding energy than the reference's. The initial-state part is from the level's depth in the ground state, and the screening part is positive where the hole is screened less well than in the reference. Satellites, vibrations and surfaces are left out.", "The level's depth is from the crystal's own cell, and the screening part from two runs of the supercell with the same settings, with the hole and without. There the hole's atom is a species of its own, and the others may have softer PAW files.", "The reference was calculated at its measured structure.", "The remaining notes are on the crystal's structure and ground state.", "The ground state's two gaps alone don't show whether spin–orbit coupling has inverted the bands.", "In an intermetallic compound, boride, carbide or silicide of a transition metal, the gap in r²SCAN can be too wide as well as too narrow.", "With spin–orbit coupling a gap in r²SCAN is usually too narrow, unless the bands are inverted, so it needn't be nearer the real one than the gap without."], "caution": "The crystal's structure or ground state is in some doubt; see the notes after the results.", "values": {"binding_energy_from_the_valence_band_top_eV": 852.39, "binding_energy_shift_eV": -0.41, "initial_state_part_eV": -0.51, "screening_part_eV": 0.11, "counted_from": "the valence band's top", "reference_counted_from": "the Fermi level"}, "structure": {"cell": {"a": 6.561}, "sites": [["Th", "4a", 0, 0, 0], ["Ni", "4c", 0.25, 0.25, 0.25], ["Sn", "4b", 0.5, 0.5, 0.5]], "relaxed_in": "r²SCAN", "starting_structure": "a measured one from the Crystallography Open Database"}, "ground_state": {"method": "r²SCAN", "program": "our DFT code", "energy_above_hull_meV_per_atom": 0, "magnetic_order": "none"}, "notes_on_the_results": {"notes": ["The remaining notes are on the crystal's structure and ground state.", "Learned potentials relaxed some other structures of this formula and put them higher, and DFT didn't calculate them, so one may still be lower."]}, "run_times": {"this_property": ["Our DFT code, r²SCAN DFPT permittivity and Born charges with their ground state (3 atoms, 432 k-points, 1,024-point k-mesh for the density and further k-points of its own for the field's response): 40 s on 4 vCPUs (Intel Xeon).", "pydefect, image-charge correction: 1 s on 4 vCPUs (Intel Xeon).", "Its runs, timed or not, include those on its reference."]}}